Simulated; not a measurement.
{"formula": "RbCuFe2Cl8", "space_group": "C2/m", "property": "magnetic ordering temperature, exchange couplings and magnons", "method": {"name": "r²SCAN+U+rVV10 (U = 2.5 eV on Fe) fit to collinear orders' energies, with a classical Monte Carlo", "program": "The DFT code and UppASD 6.0.2", "known_error": "On oxides and fluorides with a U it was mostly too low, and came within a quarter of the measured ordering temperature for 7 of 9 in our first test but only 1 of 11 in a second, where it gave 0.1 to 2 times the measured one, and it was far too high for a ferromagnetic iodide."}, "notes": ["These values belong to the calculated collinear order, which may well not be the real one, and another order would have others.", "The couplings are from the energies of collinear orders, with the relaxed crystal held. 19 runs were made, in cells of up to 24 atoms. The k-meshes have 32 to 72 points.", "The model leaves out anisotropy, which can hold a collinear order against a small gain.", "The Curie–Weiss temperature is much rougher than an ordering temperature, and can have the wrong sign where couplings compete.", "A coupling's neighbours are the number of such pairs that an atom of its first site has, on average.", "With the same couplings, quantum spins S would have mean-field and Curie–Weiss temperatures (S + 1)/S times as large as these classical ones.", "With a U the couplings and magnons may still be too strong. Classical spins order too low, which can hide that in the temperature.", "The remaining notes are on the crystal's structure and ground state.", "r²SCAN binds monovalent Cu in halides too weakly against divalent Cu and the metal, by 0.3 to 0.5 eV for each Cu atom in our tests against measurement. So it makes the real CuCl, CuBr and CuI unstable, and halides with less Cu too stable.", "In our tests on five chlorides and bromides, the gap in r²SCAN with a U was up to 1.5 eV too narrow.", "r²SCAN+U+rVV10 can choose the wrong magnetic order, or give one to a crystal that really has none."], "caution": "Some of these results are doubtful; see the notes after them.", "values": {"neel_temperature_K": null, "mean_field_temperature_K": null, "curie_weiss_temperature_K": -19, "model_keeps_the_order": false, "magnon_bandwidth_meV": null, "mean_spins_with_what_they_induce_μB": {"Fe": 5.0}, "chief_couplings": [{"pair": "Fe–Fe", "distance_Å": 4.66, "neighbours": 1, "spins": "parallel", "J_meV": 0.57}, {"pair": "Fe–Fe", "distance_Å": 5.35, "neighbours": 1, "spins": "parallel", "J_meV": 0.41}, {"pair": "Fe–Fe", "distance_Å": 5.62, "neighbours": 2, "spins": "opposed", "J_meV": -1.4}, {"pair": "Fe–Fe", "distance_Å": 6.11, "neighbours": 4, "spins": "opposed", "J_meV": -0.55}, {"pair": "Fe–Fe", "distance_Å": 7.09, "neighbours": 2, "spins": "parallel", "J_meV": -0.9}, {"pair": "Fe–Fe", "distance_Å": 7.38, "neighbours": 2, "spins": "opposed", "J_meV": -0.17}, {"pair": "Fe–Fe", "distance_Å": 8.12, "neighbours": 1, "spins": "parallel", "J_meV": 1.16}]}, "structure": {"cell": {"a": 9.957, "b": 7.09, "c": 9.118, "beta": 100.15}, "sites": [["Rb", "2a", 0, 0, 0], ["Cu", "2c", 0, 0, 0.5], ["Fe", "4i", 0.3951, 0, 0.7091], ["Cl", "4i", 0.2383, 0, 0.5035], ["Cl", "4i", 0.3195, 0, 0.9229], ["Cl", "8j", 0.0288, 0.2487, 0.7021]], "relaxed_in": "r²SCAN+U+rVV10 (U = 2.5 eV on Fe)", "starting_structure": "a calculated one from the Alexandria database"}, "ground_state": {"method": "r²SCAN+U+rVV10", "program": "dft", "energy_above_hull_meV_per_atom": 62, "magnetic_order": "antiferromagnetic"}, "notes_on_the_results": {"notes": ["They are fitted to E = −Σ J e·e over pairs of unit vectors, so a positive J favours parallel spins. There are 7 couplings, out to 8.1 Å, which take in those of longer bonds. The fit misses the energies by 0.06 meV per spin, where those energies span 5.4 meV per spin. So large a misfit could hide weak couplings that matter, so the results are rough.", "All of one atom's couplings add up to: Fe +5.70 meV. In such a sum each counts as positive where it favours this order. In the model, parallel spins lie 5.4 meV per spin above this order, with the structure held.", "Cooled in UppASD, the model ends in a spiral or canted state, 0.12 meV per spin below this order. That gain is 3.9% of the cooled state's energy. In that state the Fe–Fe pairs at 5.62 Å that are opposed in this order have a mean cosine of −0.75, and the Fe–Fe pairs at 7.09 Å that are parallel in this order have a mean cosine of +0.12.", "In a classical Monte Carlo (UppASD) the cooled state orders at 13 K, against 23 K in mean field. Since that state isn't the collinear order that was calculated, neither of its temperatures is given as a value."]}, "run_times": {"this_property": ["r²SCAN+U+rVV10 single point, 19 runs (spin-polarised): from 9 s (12 atoms, 72 k-points) to 85 s (24 atoms, 32 k-points) on 16 vCPUs (Intel Xeon), summing to 11 min.", "UppASD, classical Heisenberg Monte Carlo temperature scan with the model's ground state (4 spins and 26 couplings per cell, supercells of some thousands of spins): 41 s on 16 vCPUs (AMD EPYC).", "Together these used 3.2 vCPU-hours."]}}